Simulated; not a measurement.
{"formula": "Sr5Cr5O14", "space_group": "R-3m", "property": "magnetic moments under pressure", "method": {"name": "r²SCAN+U (U = 1 eV on Cr), from cells of slightly less and more volume with the shape and atoms relaxed, at 0 K", "program": "dft", "known_error": "In our tests of r²SCAN on three strongly magnetic metals, the net moment's fall with pressure was within 12% of the measured one in two of them, but three times too small in YFe₂, and in 29 crystals whose d ln m/d ln V was 1 or more, another meta-GGA found no magnetic order in half, and typically differed by a factor of two in the rest."}, "notes": ["The remaining notes are on the crystal's structure and ground state.", "r²SCAN+U can choose the wrong magnetic order, or give one to a crystal that really has none."], "caution": "The crystal's structure or ground state is in some doubt; see the notes after the results.", "structure": {"cell": {"a": 5.503, "c": 34.543}, "sites": [["Sr", "3a", 0, 0, 0], ["Sr", "6c", 0, 0, 0.1929], ["Sr", "6c", 0, 0, 0.4098], ["Cr", "3b", 0, 0, 0.5], ["Cr", "6c", 0, 0, 0.1015], ["Cr", "6c", 0, 0, 0.2901], ["O", "6c", 0, 0, 0.3389], ["O", "18h", 0.1643, 0.8357, 0.9369], ["O", "18h", 0.1663, 0.8337, 0.133]], "relaxed_in": "r²SCAN+U (U = 1 eV on Cr)", "starting_structure": "a calculated one from the Materials Cloud three-dimensional crystals database, as copied in the data set Massive Atomic Diversity"}, "values": {"log_moment_slope_with_log_volume": 0.18, "hydrostatic_bulk_modulus_GPa": 128}, "ground_state": {"method": "r²SCAN+U", "program": "dft", "energy_above_hull_meV_per_atom": 19, "magnetic_order": "ferrimagnetic", "kind_of_order_is_decided_in_this_method": false}, "notes_on_the_results": {"notes": ["With 2% less and more volume (steps of 0.02 in ln V), and the shape and atoms relaxed, in the same magnetic order, the pressure changes by +2.69 and −2.44 GPa, which is a bulk modulus of 128 GPa. Each 1% of volume changes a by 0.36% and c by 0.28%.", "The integral of the spin density's size, which is 0.51 μB per atom, changes by −0.37% when squeezed and by +0.35% when stretched, so d ln m/d ln V is 0.18.", "The remaining notes are on the crystal's structure and ground state.", "The ground state's Fermi level lies about 0.1 eV below a gap of about 1.8 eV, with 1 hole between them for every 24 atoms. A functional without exact exchange, or a high symmetry, can spread out a carrier that the real crystal traps.", "The crystal comes out as a metal with its U, which suits insulators: a U favours moments, and an order of charges or orbitals that would open a gap can be missed."]}, "run_times": {"this_property": ["r²SCAN+U relaxation in a fixed cell, 5 runs (24 atoms, 392 k-points, spin-polarised): from 27 s (2 steps) to 70 s (6 steps) on 16 vCPUs (AMD EPYC), summing to 4.2 min."]}}